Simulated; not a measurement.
{"formula": "K3CePu2O9", "space_group": "Cm", "property": "magnetic ground state among collinear orders", "method": {"name": "r²SCAN", "program": "dft", "known_error": "On compounds of Ce, Yb and the actinides in our tests, it told rightly whether a magnet has a net moment or is an antiferromagnet in 29 of 41, and gave moments to 30 of 43 that have no magnetic order."}, "notes": ["The moments are spins alone, and a site's is that within a sphere whose radius is about 0.4 of its atom's shortest bond.", "A label such as Pu1 counts that element's sites, in the structure's order.", "The values with spin–orbit coupling rest on a further run, with no atom moved and the spins started along c. All the others leave it out. A small change in an actinide's spin doesn't show that the coupling matters little.", "A partly filled 5f shell has several states in r²SCAN, and a calculation can end in one that is up to 0.1 eV per atom above the lowest, with another gap and another ranking of the magnetic orders. An order of the 5f electrons can distort a crystal far more here than it really does: in our tests it strained a cubic one by 3.5%.", "The moments on plutonium are the spins alone, without the orbital moment, which opposes the spin and is usually as large or larger. The real moments on plutonium, and their order, may be quite different, or they may vanish.", "r²SCAN puts the filled 5f levels of plutonium too high and the empty ones too low, so the real gap may be much wider than r²SCAN's, as it was by 1.5 to 2 eV in our tests of three dioxides.", "With spin–orbit coupling a gap in r²SCAN is usually too narrow, so it needn't be nearer the real one than the gap without."], "caution": "Some of these results are doubtful; see the notes after them.", "structure": {"cell": {"a": 10.586, "b": 6.091, "c": 7.437, "beta": 90.23}, "sites": [["K", "2a", 0, 0, 0], ["K", "2a", 0.3325, 0, 0.3261], ["K", "2a", 0.6645, 0, 0.6634], ["Ce", "2a", 0.663, 0, 0.1642], ["Pu", "2a", 0.0004, 0, 0.498], ["Pu", "2a", 0.3333, 0, 0.827], ["O", "2a", 0.1414, 0, 0.6697], ["O", "2a", 0.5072, 0, 0.9801], ["O", "2a", 0.8583, 0, 0.3321], ["O", "4b", 0.0938, 0.2478, 0.3364], ["O", "4b", 0.2637, 0.234, 0.985], ["O", "4b", 0.4001, 0.2336, 0.6641]], "relaxed_in": "r²SCAN", "starting_structure": "a calculated one from the Alexandria database"}, "values": {"magnetic_order": "ferromagnetic", "kind_of_order_is_decided_in_this_method": false, "net_moment_μB_per_formula_unit": 5.0, "magnetisation_T": 0.24, "site_moments_μB": {"Pu1": 2.6, "Pu2": 2.05, "O6": -0.11, "O1": -0.13, "O5": -0.09, "O3": -0.14}, "with_spin_orbit": {"sizes_of_spin_moments_μB": {"Pu": {"from": 1.87, "to": 2.42}}, "net_spin_moment_μB_per_formula_unit": 4.73}, "without_it_on_the_same_k_points": {"sizes_of_spin_moments_μB": {"Pu": {"from": 2.05, "to": 2.6}}, "net_spin_moment_μB_per_formula_unit": 5.0}, "list_of_orders_from_another_structure_or_filling": [{"order": "spins opposed in none of the Pu1–Pu2 pairs at 4.28 Å, none at 4.30 Å and all at 6.09 Å", "energy_meV_per_magnetic_atom": 0.0}, {"order": "parallel spins", "energy_meV_per_magnetic_atom": 0}, {"order": "spins opposed in none of the Pu1–Pu2 pairs at 4.28 Å, all at 4.30 Å and none at 6.09 Å", "energy_meV_per_magnetic_atom": 8.8}, {"order": "spins opposed in all of the Pu1–Pu2 pairs at 4.28 Å, all at 4.30 Å and none at 6.09 Å", "energy_meV_per_magnetic_atom": 9.4}]}, "ground_state": {"method": "r²SCAN", "program": "dft", "energy_above_hull_meV_per_atom": 49}, "notes_on_the_results": {"notes": ["By their coarse meshes of k-points, the list's energies can be several meV off.", "The runs in the list of orders had another structure, spin state or filling of the orbitals than the ground state, so their energies don't measure the coupling of its spins.", "The crystal's relaxation began in space group P-3m1 with 15 atoms in the primitive cell, and didn't keep that symmetry.", "The magnetic order is undecided, since the lowest states are too close to rank with confidence. One of them has opposed spins and no net moment, and the values are for another. The pairs that O bridges at over 140° are Pu–O–Pu at 4.29 Å (169 to 173°).", "This is the lowest state found from 21 collinear starts. The list's distances and energies, per Pu, are from rougher runs with fewer k-points, on one structure close to the final one. With the two compared states relaxed and with the full k-points, the best other state lies within 0.1 meV per Pu of it. In the rougher runs, an opposed order at 0.0 meV per Pu has a gap in r²SCAN that is 0.06 eV wider than parallel spins'. The list leaves out further states, from +9.6 up.", "The starting structure's symmetry leaves electrons in a partly filled degenerate level, so strains that split it were tried too, and led to this state.", "Parallel spins gain 134 meV per Pu on leaving the crystal's symmetry, under which the electrons share a degenerate level's orbitals equally. That comes from filling some of those orbitals rather than others, together with the distortion, and mostly from the filling if the atoms hardly move.", "Spin–orbit coupling, which the search of orders leaves out, splits an f shell's levels by itself, so the real crystal may gain nothing by distorting."]}}